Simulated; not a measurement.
{"formula": "Bi2ZnB2O7", "space_group": "Pba2", "property": "the elastic constants, and the bulk, shear and Young's moduli", "method": {"name": "small strains, starting from the crystal as relaxed in revPBE+D3", "program": "our DFT code", "run_in": "revPBE+D3", "as_run": ["Our DFT code strained the relaxed crystal, in revPBE+D3."], "in_general": "The cell is strained slightly along each independent direction, its atoms are relaxed, and the elastic constants are read from the stresses, in the ground state's own method and magnetic order. The moduli are Hill's means for a dense polycrystal at 0 K. They say how a perfect crystal gives at first, and nothing of when it yields or breaks. Our DFT code, VASP or ABINIT gives the forces and stresses, and our own scripts fit the constants to them. Outside our DFT code they also relax the atoms, and they correct VASP's stress for its cutoff."}, "notes": ["Our DFT code strained the relaxed crystal, in revPBE+D3."], "structure": {"cell": {"a": 10.87, "b": 10.991, "c": 4.924}, "sites": [["Bi", "4c", 0.0133, 0.1857, 0], ["Bi", "4c", 0.1786, 0.5286, -0.0032], ["Zn", "4c", 0.241, 0.257, 0.5106], ["B", "4c", 0.0139, 0.6278, 0.4534], ["B", "4c", 0.1161, 0.978, 0.5011], ["O", "2a", 0, 0, 0.6256], ["O", "2b", 0, 0.5, 0.3604], ["O", "4c", 0.0194, 0.64, 0.7499], ["O", "4c", 0.0881, 0.2988, 0.3286], ["O", "4c", 0.1286, 0.6742, 0.3104], ["O", "4c", 0.1348, 0.0166, 0.2422], ["O", "4c", 0.1971, 0.9137, 0.6556], ["O", "4c", 0.2, 0.1725, 0.8444]], "relaxed_in": "revPBE+D3", "starting_structure": "a measured one from the Crystallography Open Database"}, "values": {"bulk_modulus_in_GPa": 102, "shear_modulus_in_GPa": 45, "Young's_modulus_in_GPa": 118}, "notes_on_the_results": {"notes": ["Elastic constants in GPa (atoms relaxed under strains of about 1%, x along a and y in the plane of a and b): C₁₁ = 166, C₁₂ = 69.2, C₁₃ = 69.5, C₂₂ = 130, C₂₃ = 89.9, C₃₃ = 172, C₄₄ = 55.9, C₅₅ = 52.8, C₆₆ = 44.6.", "A polycrystal, by Hill's mean: bulk modulus 102 GPa, shear modulus 45.2 GPa, Young's modulus 118 GPa, Poisson's ratio 0.31."]}, "run_times": {"this_calculation": ["Our DFT code, revPBE+D3 relaxation in a fixed cell for the elastic constants, 7 runs (48 atoms, 32 k-points): from 58 s (5 steps) to 7.6 min (11 steps) on 16 vCPUs, summing to 34 min."]}}